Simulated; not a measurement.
{"formula": "Sr2HfSnO6", "space_group": "P2_1/c", "property": "band gap under pressure", "method": {"name": "r²SCAN, from cells of slightly less and more volume with the shape and atoms relaxed, at 0 K", "program": "dft", "known_error": "In our tests of r²SCAN on nine mostly stiff crystals without moments, the gap's dE/d ln V was on average 1.0 eV from the measured one and its dE/dP 7 meV per GPa, though a soft crystal's error per GPa can be many times that."}, "notes": ["The slopes leave out spin–orbit coupling, which can change them.", "The remaining notes are on the crystal's structure and ground state.", "The gap in r²SCAN is typically 20 to 30% too narrow, by our tests."], "caution": "The crystal's structure or ground state is in some doubt; see the notes after the results.", "values": {"gap_slope_with_pressure_meV_per_GPa": 66.5, "gap_slope_with_log_volume_eV": -11.1, "least_direct_gap_slope_with_log_volume_eV": -11.6, "hydrostatic_bulk_modulus_GPa": 167}, "structure": {"cell": {"a": 5.745, "b": 5.762, "c": 9.949, "beta": 125.24}, "sites": [["Sr", "4e", 0.2556, 0.0246, 0.7504], ["Hf", "2a", 0, 0, 0], ["Sn", "2d", 0.5, 0, 0.5], ["O", "4e", 0.1854, 0.0128, 0.2508], ["O", "4e", 0.2549, 0.7189, 0.0346], ["O", "4e", 0.3156, 0.2202, 0.0341]], "relaxed_in": "r²SCAN", "starting_structure": "a calculated one from the Alexandria database"}, "ground_state": {"method": "r²SCAN", "program": "dft", "energy_above_hull_meV_per_atom": 0, "band_gap_eV": 4.99, "band_gap_with_spin_orbit_eV": 5.0, "magnetic_order": "none"}, "notes_on_the_results": {"notes": ["With 2% less and more volume (steps of 0.02 in ln V), and the shape and atoms relaxed, the pressure changes by +3.48 and −3.19 GPa, which is a bulk modulus of 167 GPa. Each 1% of volume changes a by 0.31%, b by 0.34% and c by 0.33%, and the angles too.", "The r²SCAN gap changes by +222 meV when squeezed and by −221 meV when stretched, so dE/d ln V is −11.08 eV and dE/dP is 66.5 meV per GPa.", "The least direct gap changes by +233 meV when squeezed and by −230 meV when stretched, so its dE/d ln V is −11.57 eV and its dE/dP is 69.5 meV per GPa.", "The remaining notes are on the crystal's structure and ground state.", "Learned potentials relaxed some other structures of this formula and put them higher, and DFT didn't calculate them, so one may still be lower."]}, "run_times": {"this_property": ["r²SCAN relaxation in a fixed cell, 7 runs (20 atoms, 150 k-points): from 15 s (1 step) to 29 s (4 steps) on 16 vCPUs (AMD EPYC), summing to 2.5 min.", "r²SCAN single point with band energies, 3 runs (20 atoms, 36 k-points, bands at 60 k-points): 11 to 13 s each on 16 vCPUs (AMD EPYC), summing to 37 s.", "Together these used 50 vCPU-minutes."]}}